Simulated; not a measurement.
{"formula": "TaNb3Ga2B2", "space_group": "P3m1", "property": "electric field gradients and quadrupole couplings", "method": {"name": "r²SCAN", "program": "dft", "known_error": "In our tests on 74 crystals, 83 quadrupole couplings of various elements lay typically 10% from the measured ones, and within 25% four times in five, though small ones can be far off."}, "notes": ["The gradients are for atoms at rest. Vzz is the tensor's principal value of largest size. A coupling is the size of eQVzz/h, for the isotope's tabulated quadrupole moment Q (Stone, IAEA, INDC(NDS)-0833, 2021). A site's number counts its element's sites in the structure's order.", "Spin–orbit coupling is left out, which can move the gradients at and beside Ta. In our tests it moved some heavy elements' by next to nothing, and Bi's in Bi₂Se₃ by over half."], "structure": {"cell": {"a": 3.2, "c": 13.577}, "sites": [["Ta", "1a", 0, 0, 0], ["Nb", "1a", 0, 0, 0.3141], ["Nb", "1b", "1/3", "2/3", 0.5], ["Nb", "1b", "1/3", "2/3", 0.8155], ["Ga", "1a", 0, 0, 0.6578], ["Ga", "1b", "1/3", "2/3", 0.1571], ["B", "1c", "2/3", "1/3", 0.4071], ["B", "1c", "2/3", "1/3", 0.908]], "relaxed_in": "r²SCAN", "starting_structure": "a calculated one from the Open Quantum Materials Database"}, "values": {"sites": {"Ta": {"Vzz_1e21_V_per_m2": 9.07, "asymmetry": 0.0, "isotope": "181Ta", "quadrupole_coupling_size_MHz": 695, "highest_NQR_line_MHz": 149}, "Nb1": {"Vzz_1e21_V_per_m2": 3.66, "asymmetry": 0.0, "isotope": "93Nb", "quadrupole_coupling_size_MHz": 28.3, "highest_NQR_line_MHz": 4.71}, "Nb2": {"Vzz_1e21_V_per_m2": 3.83, "asymmetry": 0.0, "isotope": "93Nb", "quadrupole_coupling_size_MHz": 29.6, "highest_NQR_line_MHz": 4.93}, "Nb3": {"Vzz_1e21_V_per_m2": 3.61, "asymmetry": 0.0, "isotope": "93Nb", "quadrupole_coupling_size_MHz": 27.9, "highest_NQR_line_MHz": 4.66}, "Ga1": {"Vzz_1e21_V_per_m2": -13.6, "asymmetry": 0.0, "Vzz_axis": "along c", "isotope": "69Ga", "quadrupole_coupling_size_MHz": 56.3, "highest_NQR_line_MHz": 28.1}, "Ga2": {"Vzz_1e21_V_per_m2": -13.6, "asymmetry": 0.0, "Vzz_axis": "along c", "isotope": "69Ga", "quadrupole_coupling_size_MHz": 56.1, "highest_NQR_line_MHz": 28.1}, "B1": {"Vzz_1e21_V_per_m2": 0.01}, "B2": {"Vzz_1e21_V_per_m2": 0.04, "asymmetry": 0.0, "isotope": "11B", "quadrupole_coupling_size_MHz": 0.041, "highest_NQR_line_MHz": 0.02}}}, "ground_state": {"method": "r²SCAN", "program": "dft", "energy_above_hull_meV_per_atom": 116, "magnetic_order": "none"}, "notes_on_the_results": {"notes": ["By Löwdin's projections, Ga1's p orbital along the axis of Vzz holds 0.94 electrons, and the two across it 0.63 each on average; Ga2's p orbital along the axis of Vzz holds 0.97 electrons, and the two across it 0.65 each on average. These counts move charge from anions to cations, so they compare only between sites with like neighbours, and to about 0.03 electron. In our tests such counts followed large changes of a gradient, but not always those of about 10%.", "At Ta, Nb1, Nb2, Nb3, B1 and B2, a coarser mesh of k-points may change the gradient by up to a quarter, or by 0.04 × 10²¹ V/m² where it is small.", "At B1 the asymmetry comes out as 0.00, and 11B's coupling and highest NQR line as 0.011 and 0.006 MHz. Only Vzz is given as a value, and it shows only that the gradient is near zero, since in a metal so small a one may be mostly the k-mesh's noise."]}, "run_times": {"this_property": ["r²SCAN single point with electric field gradients, 2 runs (8 atoms): 8 s (2,000 k-points) and 53 s (3,528 k-points) on 16 vCPUs.", "r²SCAN single point (8 atoms, 900 k-points): 33 s on 4 vCPUs (Intel Xeon).", "Together these used 18 vCPU-minutes."]}}